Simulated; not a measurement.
{"formula": "YTi2Si4", "space_group": "Immm", "property": "electric field gradients and quadrupole couplings", "method": {"name": "r²SCAN", "program": "dft", "known_error": "In our tests on 74 crystals, 83 quadrupole couplings of various elements lay typically 10% from the measured ones, and within 25% four times in five, though small ones can be far off."}, "notes": ["The gradients are for atoms at rest. Vzz is the tensor's principal value of largest size. A coupling is the size of eQVzz/h, for the isotope's tabulated quadrupole moment Q (Stone, IAEA, INDC(NDS)-0833, 2021). A site's number counts its element's sites in the structure's order."], "caution": "Some of these results are doubtful; see the notes after them.", "values": {"sites": {"Y": {"Vzz_1e21_V_per_m2": 1.65, "asymmetry": 0.27}, "Ti": {"Vzz_1e21_V_per_m2": -2.47, "asymmetry": 0.79, "Vzz_axis": "along c (towards a neighbouring Si)", "isotope": "49Ti", "quadrupole_coupling_size_MHz": 14.7, "highest_NQR_line_MHz": 2.95}, "Si1": {"Vzz_1e21_V_per_m2": -2.94, "asymmetry": 0.14}, "Si2": {"Vzz_1e21_V_per_m2": -1.81, "asymmetry": 0.21}}}, "structure": {"cell": {"a": 3.77, "b": 3.775, "c": 16.272}, "sites": [["Y", "2a", 0, 0, 0], ["Ti", "4j", 0.5, 0, 0.1846], ["Si", "4i", 0, 0, 0.4275], ["Si", "4j", 0.5, 0, 0.3393]], "relaxed_in": "r²SCAN", "starting_structure": "a calculated one from the Alexandria database"}, "ground_state": {"method": "r²SCAN", "program": "dft", "energy_above_hull_meV_per_atom": 102, "magnetic_order": "none"}, "notes_on_the_results": {"notes": ["At Y, Si1 and Si2, a coarser mesh of k-points may change the gradient by up to a quarter, or by 0.04 × 10²¹ V/m² where it is small."]}, "run_times": {"this_property": ["r²SCAN single point with electric field gradients, 2 runs (7 atoms): 5 s (1,600 k-points) and 12 s (3,456 k-points) on 16 vCPUs (AMD EPYC)."]}}